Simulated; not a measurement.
{"formula": "CsK2Pb2Br7", "space_group": "Imm2", "property": "relaxed structure and formation energy", "method": {"name": "r²SCAN+rVV10", "program": "dft"}, "notes": ["A learned potential took the relaxation's first steps, and DFT finished it. No distortion of lower symmetry was looked for, except any that an order of spins or orbitals brings, so the crystal may be unstable against one.", "The values with spin–orbit coupling rest on a further run, with no atom moved. All the others leave it out. In our tests on four compounds of Pb, formation energies lay 0.12 eV per atom below measured enthalpies on average without the coupling, and 0.03 below with it.", "The hull is built from a list of measured and predicted phases of these elements, in the same method. Most of those were relaxed by a learned potential and then loosely by DFT, which in a few left the potential's cell as it was.", "Without spin–orbit coupling, which lowers free atoms of Tl, Pb, Bi and Po, the cohesive energy is too high.", "A label such as Br1 counts that element's sites, in the structure's order.", "The formation energy is relative to bcc Cs, bcc K, fcc Pb and solid Br₂.", "Our list of phases has no other structure of this formula, so none was compared.", "Without spin–orbit coupling, the gap in r²SCAN+rVV10 of a halide of Tl or Pb is typically about 10% too narrow.", "With spin–orbit coupling a gap in r²SCAN+rVV10 is usually too narrow, so it needn't be nearer the real one than the gap without."], "caution": "Some of these results are doubtful; see the notes after them.", "values": {"formation_energy_eV_per_atom": -1.494, "energy_above_hull_meV_per_atom": 62, "cohesive_energy_eV_per_atom": 3.09, "band_gap_eV": 2.58, "gap_is_direct": true, "least_direct_gap_eV": 2.58, "density_g_per_cm3": 4.28, "volume_Å3_per_atom": 38.27, "magnetic_order": "none", "formation_energy_with_spin_orbit_eV_per_atom": -1.448, "band_gap_with_spin_orbit_eV": 1.63, "least_direct_gap_with_spin_orbit_eV": 1.63, "dimensions_of_bonding": 3, "is_polar": true, "nearest_neighbours_Å": {"Pb–Br": 2.89, "K–Br": 3.07, "Cs–Br": 4.02}, "neighbours": {"Cs": "12 Br at 4.02 to 4.69 Å [CsBr₁₂ cuboctahedron]", "K": "6 Br at 3.07 to 3.33 Å [KBr₆ octahedron, angles 85 to 93°]", "Pb": "6 Br at 2.89 to 3.25 Å [PbBr₆ octahedron, uneven bonds, angles 80 to 94°]", "Br1": "2 Pb at 2.89 Å (166° apart) and 4 Cs (2 at 4.04 and 2 at 4.69 Å)", "Br2 and Br4": "2 Pb at 2.93 to 3.25 Å, 1 K at 3.32 to 3.33 Å and 2 Cs at 4.02 to 4.27 Å", "Br3": "1 Pb at 3.04 Å and 4 K (2 at 3.07 and 2 at 3.09 Å)"}, "lowest_mixture_of_other_formulas": [{"formula": "CsPb2Br5", "space_group": "I4/mcm", "share_of_atoms": 0.667, "formation_energy_eV_per_atom": -1.345, "structure_is_from": "the Materials Project"}, {"formula": "KBr", "space_group": "Fm-3m", "share_of_atoms": 0.333, "formation_energy_eV_per_atom": -1.979, "structure_is_from": "the Materials Project"}], "energy_above_that_mixture_meV_per_atom": 62}, "structure": {"cell": {"a": 6.136, "b": 24.249, "c": 6.173}, "sites": [["Cs", "2a", 0, 0, 0], ["K", "4d", 0, 0.2512, 0.4759], ["Pb", "4d", 0, 0.3816, 0.9811], ["Br", "2b", 0, 0.5, 0.9252], ["Br", "4d", 0, 0.1138, 0.4728], ["Br", "4d", 0, 0.2563, 0.9761], ["Br", "4d", 0, 0.3881, 0.4551]], "relaxed_in": "r²SCAN+rVV10", "before_relaxation": {"source": "a calculated one from the Alexandria database", "space_group": "Imm2", "cell": {"a": 6.155, "b": 25.616, "c": 6.435}, "sites": [["Cs", "2a", 0, 0, 0], ["K", "4d", 0, 0.2603, 0.4265], ["Pb", "4d", 0, 0.386, 0.9436], ["Br", "2b", 0, 0.5, 0.859], ["Br", "4d", 0, 0.1184, 0.4081], ["Br", "4d", 0, 0.2672, 0.9268], ["Br", "4d", 0, 0.3921, 0.3908]]}}, "notes_on_the_results": {"notes": ["The crystal's relaxation moved far from the starting structure.", "Through its 6 Br, Pb shares corners with 5 Pb (Pb–Br–Pb 166 to 175°). That count leaves out Cs and K.", "No moments survive from a start with parallel spins.", "The band gap is direct, at the zone-boundary point k = (0.5, 0, 0.5). Here k is in the reciprocal axes of the conventional cell."], "on_the_method": {"known_error": "On compounds with a large volume per atom in our tests, it missed measured formation enthalpies by 0.06 eV per atom and volumes by 1.7% on average. Its competing phases and elements may have used any of our builds. Put on one zero, their energies agreed within 0.13 meV per atom in nine of ten, but about one magnetic run in fifty ended in another state."}}, "run_times": {"relaxation_and_ground_state": ["The learned potential PET-MAD, first guess at the structure, which DFT may not use (12 atoms): 15 s on 4 vCPUs (AMD EPYC).", "r²SCAN+rVV10 single point, 2 runs (12 atoms, 24 k-points): 17 s and 30 s (spin-polarised) on 4 vCPUs (Intel Xeon).", "r²SCAN+rVV10 relaxation, 2 runs (12 atoms): 17 s (120 k-points, 5 steps) and 29 s (24 k-points, 9 steps) on 16 vCPUs (Intel Xeon).", "r²SCAN+rVV10 single point with band energies, 3 runs (12 atoms, 24 k-points): from 12 s (bands at 23 k-points) to 25 s (bands at 61 k-points) on 16 vCPUs (Intel Xeon), summing to 51 s.", "r²SCAN+rVV10 single point with band energies (12 atoms, 24 k-points, bands at 6 k-points): 17 s on 4 vCPUs (Intel Xeon).", "r²SCAN+rVV10+SOC single point with band energies, 2 runs (12 atoms, 24 k-points): 12 s (bands at 10 k-points) and 27 s (with a search for the band edges over many further k-points) on 16 vCPUs (Intel Xeon).", "Together these used 42 vCPU-minutes."]}}